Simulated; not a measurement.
{"formula": "C22H32N12O10Zn", "space_group": "P-1", "property": "relaxed structure and formation energy", "method": {"name": "r²SCAN+rVV10", "program": "dft", "known_error": "On molecular and organic crystals with hydrogen in our tests, none with a Hubbard U, it put 14 formation energies 0.1 eV per atom below their measured enthalpies, and made volumes 5% too small, on average. Its competing phases and elements may have used any of our builds. Put on one zero, their energies agreed within 0.13 meV per atom in nine of ten, but about one magnetic run in fifty ended in another state."}, "notes": ["The hull is built from a list of measured and predicted phases of these elements, in the same method. Most of those were relaxed by a learned potential and then loosely by DFT, which in a few left the potential's cell as it was.", "The formation energy leaves out zero-point energy, which matters with so much hydrogen.", "The cohesive energy is relative to free atoms, and not to free molecules.", "An organic compound can lie far above the hull and still keep, since its bonds change only over high barriers.", "The groups are judged by their atoms' distances, and leave out bonds to metals.", "A label such as C1 counts that element's sites, in the structure's order.", "The formation energy is relative to hcp Zn, graphite, O₂ molecules, N₂ molecules and H₂ molecules.", "Our list of phases has no other structure of this formula, so none was compared.", "In a crystal of molecules, the gap in r²SCAN+rVV10 was typically 35 to 45% narrower than by G₀W₀ in our tests."], "structure": {"cell": {"a": 8.368, "b": 8.742, "c": 10.787, "alpha": 110.33, "beta": 107.41, "gamma": 102.51}, "sites": [["Zn", "1a", 0, 0, 0], ["C", "2i", 0.0679, 0.2839, 0.4528], ["C", "2i", 0.1149, 0.4951, 0.887], ["C", "2i", 0.1831, 0.1688, 0.6241], ["C", "2i", 0.2556, 0.4598, 0.9639], ["C", "2i", 0.289, 0.6401, 0.8068], ["C", "2i", 0.3325, 0.1309, 0.6933], ["C", "2i", 0.3311, 0.7339, 0.4481], ["C", "2i", 0.362, 0.2633, 0.4976], ["C", "2i", 0.4226, 0.5168, 0.9599], ["C", "2i", 0.4362, 0.6067, 0.876], ["C", "2i", 0.4866, 0.1641, 0.6684], ["O", "2i", 0.0426, 0.1485, 0.6419], ["O", "2i", 0.072, 0.9245, 0.1674], ["O", "2i", 0.1219, 0.2662, 0.1551], ["O", "2i", 0.2405, 0.011, 0.9877], ["O", "2i", 0.3695, 0.3161, 0.4073], ["N", "2i", 0.1294, 0.5858, 0.8113], ["N", "2i", 0.2107, 0.2367, 0.5289], ["N", "2i", 0.3596, 0.0626, 0.7895], ["N", "2i", 0.396, 0.8827, 0.2522], ["N", "2i", 0.4787, 0.9441, 0.1799], ["N", "2i", 0.5036, 0.2299, 0.5734], ["H", "2i", -0.017, 0.4478, 0.8858], ["H", "2i", 0.0062, 0.8141, 0.6597], ["H", "2i", 0.0213, 0.7091, 0.4919], ["H", "2i", 0.0074, 0.898, 0.2238], ["H", "2i", 0.0311, 0.3124, 0.1789], ["H", "2i", 0.1263, 0.41, 0.4563], ["H", "2i", 0.1858, 0.9049, 0.2021], ["H", "2i", 0.2065, 0.2775, 0.2462], ["H", "2i", 0.2307, 0.3869, 0.0236], ["H", "2i", 0.2633, 0.8195, 0.4235], ["H", "2i", 0.2756, 0.0272, 0.912], ["H", "2i", 0.2432, 0.5981, 0.3762], ["H", "2i", 0.3002, 0.7162, 0.7468], ["H", "2i", 0.3364, 0.9904, 0.0524], ["H", "2i", 0.3649, 0.7577, 0.5603], ["H", "2i", 0.4396, 0.3443, 0.1332]], "relaxed_in": "r²SCAN+rVV10", "before_relaxation": {"source": "a measured one from the Crystallography Open Database", "space_group": "P-1", "cell": {"a": 8.458, "b": 8.98, "c": 10.861, "alpha": 109.35, "beta": 107.58, "gamma": 101.98}, "sites": [["Zn", "1a", 0, 0, 0], ["C", "2i", 0.0594, 0.2828, 0.4584], ["C", "2i", 0.1178, 0.4946, 0.887], ["C", "2i", 0.1804, 0.1677, 0.6265], ["C", "2i", 0.2577, 0.4584, 0.9621], ["C", "2i", 0.2891, 0.6416, 0.8107], ["C", "2i", 0.3318, 0.1322, 0.6946], ["C", "2i", 0.3432, 0.7311, 0.4519], ["C", "2i", 0.3542, 0.2667, 0.5004], ["C", "2i", 0.4228, 0.5174, 0.9599], ["C", "2i", 0.4356, 0.6088, 0.8796], ["C", "2i", 0.4819, 0.1661, 0.6688], ["O", "2i", 0.0413, 0.144, 0.6432], ["O", "2i", 0.074, 0.9245, 0.1657], ["O", "2i", 0.1162, 0.2549, 0.15], ["O", "2i", 0.2387, 0.0106, 0.9873], ["O", "2i", 0.3579, 0.3198, 0.4114], ["N", "2i", 0.1307, 0.5872, 0.8135], ["N", "2i", 0.2051, 0.2379, 0.5332], ["N", "2i", 0.3614, 0.064, 0.7906], ["N", "2i", 0.3977, 0.8789, 0.2533], ["N", "2i", 0.4776, 0.9413, 0.1801], ["N", "2i", 0.4958, 0.234, 0.5744], ["H", "2i", 0.0059, 0.4517, 0.8881], ["H", "2i", 0.0118, 0.8082, 0.6369], ["H", "2i", 0.0146, 0.6997, 0.4878], ["H", "2i", 0.021, 0.91, 0.217], ["H", "2i", 0.043, 0.297, 0.17], ["H", "2i", 0.1076, 0.3863, 0.4499], ["H", "2i", 0.173, 0.916, 0.201], ["H", "2i", 0.186, 0.271, 0.2297], ["H", "2i", 0.2412, 0.3941, 0.0141], ["H", "2i", 0.2668, 0.7858, 0.411], ["H", "2i", 0.271, 0.026, 0.9254], ["H", "2i", 0.2809, 0.6095, 0.4074], ["H", "2i", 0.3016, 0.7067, 0.7585], ["H", "2i", 0.318, 0.989, 0.04], ["H", "2i", 0.3743, 0.7746, 0.5548], ["H", "2i", 0.4559, 0.3517, 0.1279]]}}, "values": {"formation_energy_eV_per_atom": -0.367, "energy_above_hull_meV_per_atom": 180, "cohesive_energy_eV_per_atom": 4.68, "band_gap_eV": 3.01, "gap_is_direct": false, "least_direct_gap_eV": 3.05, "density_g_per_cm3": 1.74, "volume_Å3_per_atom": 8.56, "magnetic_order": "none", "covalent_groups_of_non_metals_per_formula_unit": {"C6H6N5O2": 2, "C10H8N2": 1, "H2O": 6}, "dimensions_of_bonding": 0, "is_polar": false, "nearest_neighbours_Å": {"O–H": 0.98, "C–H": 1.08, "C–O": 1.23, "N–N": 1.31, "C–N": 1.33, "C–C": 1.38, "Zn–O": 2.04}, "neighbours": {"Zn": "6 O (2 at 2.04, 2 at 2.10 and 2 at 2.12 Å) [ZnO₆ octahedron]", "C1 and C7": "3 H at 1.09 Å and 1 N at 1.46 Å", "C2 and C5": "1 H at 1.09 Å, 1 N at 1.33 to 1.34 Å and 1 C at 1.38 to 1.39 Å (N–C–C 123 to 124°)", "C3": "1 O at 1.23 Å, 1 N at 1.40 Å and 1 C at 1.42 Å", "C4 and C10": "1 H at 1.08 Å and 2 C at 1.38 to 1.40 Å (C–C–C 119°)", "C6": "1 N at 1.35 Å and 2 C at 1.38 and 1.42 Å", "C8": "1 O at 1.23 Å and 2 N at 1.38 and 1.40 Å", "C9": "3 C (2 at 1.40 and 1 at 1.48 Å)", "C11": "2 N at 1.33 and 1.37 Å and 1 C at 1.38 Å", "O1 and O5": "1 C at 1.23 Å", "O2, O3 and O4": "2 H at 0.98 to 0.99 Å (106 to 109° apart) and 1 Zn at 2.04 to 2.12 Å", "N1": "2 C at 1.33 and 1.34 Å (117° apart)", "N2 and N6": "3 C at 1.37 to 1.46 Å", "N3 and N4": "1 N at 1.31 to 1.35 Å and 1 C at 1.33 to 1.35 Å (N–N–C 105 to 107°)", "N5": "2 N at 1.31 and 1.35 Å (112° apart)", "H1, H2, H3, H6, H9, H10, H12, H13, H15 and H16": "1 C at 1.08 to 1.09 Å", "H4": "1 O at 0.98 Å, facing 1 O at 1.77 Å (O–H···O 162°)", "H5, H7, H11 and H14": "1 O at 0.99 Å, facing 1 N at 1.75 to 1.77 Å (O–H···N 166 to 174°)", "H8": "1 O at 0.98 Å, facing 1 O at 1.72 Å (O–H···O 174°)"}, "lowest_mixture_of_other_formulas": [{"formula": "NH4CH2O2N", "space_group": "Ibam", "share_of_atoms": 0.643, "formation_energy_eV_per_atom": -0.731, "structure_is_from": "the Materials Project"}, {"formula": "C", "share_of_atoms": 0.214}, {"formula": "C3H6N6", "space_group": "P2_1/c", "share_of_atoms": 0.065, "formation_energy_eV_per_atom": -0.23}, {"formula": "NH3", "space_group": "P2_13", "share_of_atoms": 0.052, "formation_energy_eV_per_atom": -0.365, "structure_is_from": "the Materials Project"}, {"formula": "ZnO", "space_group": "P6_3mc", "share_of_atoms": 0.026, "formation_energy_eV_per_atom": -1.665, "structure_is_from": "the Materials Project"}], "energy_above_that_mixture_meV_per_atom": 180}, "measured": ["Measured at 100 K: a = 8.458 Å, b = 8.980 Å, c = 10.861 Å, α = 109.35°, β = 107.58° and γ = 101.98° (Dalton Transactions, 2012; COD 3000006). The relaxed volume is 5.5% smaller. In the measured cell, the relaxed fractional coordinates put every atom but H within 0.13 Å of its measured place, and every H within 0.36 Å. A measured place of H is often rough, above all where it was found with X-rays, which hardly see H and put it too near the atom that it is bonded to."], "notes_on_the_results": {"notes": ["DFT reaches this structure both by itself and after a learned potential has taken the relaxation's first steps. No distortion of lower symmetry was looked for, except any that an order of spins or orbitals brings, so the crystal may be unstable against one.", "Its volume ends 5% smaller than in the measured structure from which it began. The calculation leaves out thermal and zero-point expansion.", "The strongest bonds, judged by their lengths, form separate C₁₀H₈N₂, ZnO₆H₁₂ and C₆H₆O₂N₅ groups, and the shortest contact between those is O–H at 1.72 Å. Between atoms other than H it is O–O at 2.70 Å.", "No moments survive from a start with parallel spins.", "The band gap is indirect, from the zone-boundary point k = (0, 0.5, −0.5) to the zone-boundary point k = (0.5, 0, 0). The least direct gap lies at the zone-boundary point k = (0, 0.5, −0.5). Here k is in the reciprocal axes of the conventional cell."]}, "run_times": {"relaxation_and_ground_state": ["The learned potential PET-MAD, first guess at the structure, which DFT may not use (77 atoms): 64 s on 4 vCPUs (AMD EPYC).", "r²SCAN+rVV10 single point, 2 runs (77 atoms, 18 k-points, spin-polarised): 38 to 41 s each on 16 vCPUs (Intel Xeon).", "r²SCAN+rVV10 relaxation, 4 runs (77 atoms): from 24 s (18 k-points, 2 steps) to 75 s (12 k-points, 13 steps) on 16 vCPUs (Intel Xeon), summing to 3.9 min.", "r²SCAN+rVV10 single point with band energies, 3 runs (77 atoms, 18 k-points): from 19 s (bands at 15 k-points) to 40 s (bands at 60 k-points) on 16 vCPUs (Intel Xeon), summing to 96 s.", "Together these used 1.9 vCPU-hours."]}}